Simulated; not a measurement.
{"fragment": "CN", "formula": "CN", "face": "tetragonal MoSi₂(110)", "about": "Part of a network of reactions for the thermal atomic layer deposition of MoSi2 on itself. The slab was cut from the crystal at rev-vdW-DF2's lattice (a = 3.215, c = 7.867 Å), and is 6.8 Å thick, with its lowest 50% of atoms held and Mo and Si outermost. In rev-vdW-DF2 its surface energy is 8% above that of the lowest face that was tried, (112), at chemical potentials midway between those of the film's equilibria with its two neighbouring solids. In rev-vdW-DF2's tests of this slab with Cl, CO and an adatom, a finer k-mesh than the energies' moved an energy of adsorption by up to 0.005 eV (0.2%), a wider cell (where the site was the same) by 0.007 eV (0.3%), and more held layers by 0.04 eV (2.1%), where the percentages are of those energies' mean size. The film is taken to be this form of the crystal, though it may grow in another, or be amorphous.", "method": "Plane-wave PAW DFT. rev-vdW-DF2 made the structures and vibrations, from starts that learned potentials proposed, and r²SCAN+rVV10, optB88-vdW and RPBE are single points on those structures. optB88-vdW is close kin to rev-vdW-DF2, so their agreement shows little, and RPBE has no dispersion, so it binds large fragments too weakly. A star marks what is adsorbed. Each fragment is alone in its cell on a clean face, where a film that grows is crowded and rough. Energies are electronic, with no zero-point energy unless they say so. The slab is Mo28Si56, with its lowest 42 atoms held, in a cell of 1.25 nm² by 22.5 Å, with a dipole correction. Its k-mesh is 2×2 shifted for structures and 3×3 for energies, which are extrapolated from a Gaussian smearing of 0.2 eV. Each energy had a search for lower electronic states. rev-vdW-DF2's also tested for a magnet, and the other methods have spin only where it found one. Free molecules and solids were relaxed in rev-vdW-DF2 too, in cells and meshes of their own, and each method has one cutoff for them and the slab. Atoms count as bonded within 1.22 times the sum of their covalent radii plus 0.1 Å, and hollows of different stacking aren't told apart. Wavenumbers are with the slab held still, so by the reduced mass the stretch of a bond to one of its atoms is too low, by up to about half where that atom is much the lighter.", "search": "The learned potential PET-MAD relaxed 40 starts, which were made by docking it at random sites. It then tried 16 changes to the lowest. Another learned potential relaxed 48 more starts. DFT relaxed 5 of the proposed structures.", "known_errors": ["Against 9 binding energies of H, O and small molecules on Ru, Rh and Ir, derived from measurements, the mean absolute error was 0.33 eV (29% of the mean size) in rev-vdW-DF2, 0.49 (43%) in r²SCAN+rVV10, 0.33 (29%) in optB88-vdW and 0.29 (25%) in RPBE. In rev-vdW-DF2, all of them were too strong. RPBE's error is mostly that of NH₃ and two alkanes, which it binds too weakly or not at all. In rev-vdW-DF2, 7 differences between them of over 0.2 eV (0.61 on average) were 25% off, and 100% had the right sign. So rev-vdW-DF2 missed our pass mark (0.2 eV and 25%, with differences under 50% off and 85% right in sign). Trends between faces are barely tested. No measured case had a halogen, a precursor or a large ligand, or was on Mo or a compound.", "A random 75 early fragments were searched again, about three times as hard and from another seed. In rev-vdW-DF2 that found a state over 0.1 eV lower (3% of a mean formation energy) in 6 of them, by at most 0.8 eV. The larger ones among them had had about 50 to 65 starts on PET-MAD, where later ones have 112."], "formation_energy_eV": {"reaction": "CH4(g) + NH3(g) → CN* + 3.5 H2(g)", "rev-vdW-DF2": 2.15, "r²SCAN+rVV10": 2.46, "optB88-vdW": 2.15, "RPBE": 2.81, "range": "0.66 eV, 28% of their mean size (0.31 eV without RPBE)", "signs": "agree"}, "in_rev-vdW-DF2": {"bonded": "C to 1 Mo and 2 Si; N to 1 Mo and 2 Si", "bonds_to_the_slab_Å": {"C1–Mo(s)": [2.06], "C1–Si(s)": [2.14, 2.15], "N2–Mo(s)": [2.17], "N2–Si(s)": [2.19, 2.22]}, "own_bonds_Å": {"C1–N2": 1.28}, "bader_charge_e": -1.49, "bader_charges_e": {"C1": -0.1, "N2": -1.39}, "work_function_eV": {"clean": 4.45, "with_it": 4.64}, "d_band_centre_of_the_bonded_atoms_when_clean_eV": -0.11, "largest_move_of_a_slab_atom_Å": 0.23, "wavenumbers_cm-1": "128 289 372 414 480 1375", "poses_and_their_eV_above_it_on_the_structures_mesh": [["C to 1 Mo and 2 Si; N to 1 Mo and 2 Si", 0.0], ["C to 1 Mo", 0.03], ["C to 1 Mo and 1 Si; N to 1 Mo", 0.15], ["C to 1 Mo and 1 Si; N to 1 Si", 0.17]], "structure_Å": "C1 0.00 0.00 1.30; N2 -0.26 -1.25 1.39; Si(s) 1.29 -0.90 -0.17; Si(s) -1.52 -0.37 -0.16; Mo(s) 0.30 1.53 -0.04; Mo(s) -0.55 -2.86 -0.04"}, "run_times": ["a search for a fragment's poses with the learned potential PET-MAD (86 atoms): 136 s on 16 vCPUs (AMD EPYC).", "relaxations with a learned potential, and not DFT (86 atoms): 7 s on one shared H100.", "rev-vdW-DF2 relaxation of a slab, 6 runs (84 to 86 atoms): 23 to 264 s each on 16 vCPUs (AMD EPYC, Intel Xeon).", "rev-vdW-DF2 single point on a slab, with a search for lower electronic states, 4 runs (84 to 86 atoms): 35 to 603 s each on 16 vCPUs (AMD EPYC, Intel Xeon).", "r²SCAN+rVV10 single point on a slab, with a search for lower electronic states, 2 runs (84 to 86 atoms): 240 to 251 s each on 16 vCPUs (Intel Xeon).", "optB88-vdW single point on a slab, with a search for lower electronic states, 2 runs (84 to 86 atoms): 63 to 95 s each on 16 vCPUs (Intel Xeon).", "RPBE single point on a slab, with a search for lower electronic states, 2 runs (84 to 86 atoms): 39 to 101 s each on 16 vCPUs (Intel Xeon).", "rev-vdW-DF2 force constants of an adsorbate by finite differences in the DFT code (86 atoms): 126 s on 16 vCPUs (AMD EPYC)."]}